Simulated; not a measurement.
{"formula": "Ta3CP", "space_group": "Cmcm", "property": "orbital make-up of the electronic states", "method": {"name": "r²SCAN, with Löwdin's projections of the states", "program": "our DFT code", "known_error": "In our tests on 61 crystals, our DFT code and VASP agreed within 0.05 eV on a centre and 1 point on a share nine times in ten, but another choice of orbitals often changes a share by 10 to 60% of itself, and typically moves a centre by 0.1 eV, or by 0.3 for an early metal's d and 0.7 for a metal's p."}, "notes": ["Our DFT code projects the states on free atoms' orbitals, made orthogonal by Löwdin's method, and our own script averages over energy, so counts and shares are approximate.", "A shell's centre is the mean energy of the middle 80% of its filled states, over all its element's atoms, and its marks are the means around their 10% and 90% points. Its count includes its share of the bonds, so a formally empty shell has one too.", "Energies are from the Fermi level, and states are counted down to −17 eV. A shell may have gaps between its marks, so its centre is a mean and needn't be a level. Weight in a distant band can pull a mark far out, and the centre too.", "Densities of states are of both spins, and are converged to about 5%, except beside narrow peaks and in dips. Those at the Fermi level are averaged over about 0.1 eV, so beside a steep edge they take in its tail.", "The rest of the states lies in shells that aren't named, such as most elements' outer s, or in no orbital, as between the atoms. Most metals' empty p shells aren't projected on, so their neighbours' counts and shares take in part of that weight.", "These states are calculated without spin–orbit coupling, which would split Ta 5d."], "values": {"filled_shells": {"Ta 5d": {"electrons_per_atom": 4.1, "centre_eV": -3.71, "lower_mark_eV": null, "upper_mark_eV": -0.8}, "C 2p": {"electrons_per_atom": 3.3, "centre_eV": -5.08, "lower_mark_eV": -7.1, "upper_mark_eV": -2.9}, "P 3p": {"electrons_per_atom": 3.6, "centre_eV": -5.72, "lower_mark_eV": -7.7, "upper_mark_eV": -3.3}}, "states_at_the_fermi_level_per_eV_per_atom": 0.48, "mean_states_per_eV_per_atom_in_ranges_from_the_fermi_level": {"−1.5 to 0 eV": 0.34, "−0.3 to 0 eV": 0.46, "0 to 0.3 eV": 0.48, "0 to 1.5 eV": 0.53}, "shares_at_the_fermi_level_percent": {"Ta 5d": 81, "C 2p": 6, "P 3p": 5, "the rest": 9}, "states_at_the_fermi_level_per_eV_per_atom_of_its_element": {"Ta 5d": 0.64, "C 2p": 0.14, "P 3p": 0.12}}, "structure": {"cell": {"a": 3.312, "b": 10.463, "c": 8.014}, "sites": [["Ta", "4c", 0, 0.0674, 0.25], ["Ta", "8f", 0, 0.3637, 0.0603], ["C", "4a", 0, 0, 0], ["P", "4c", 0, 0.7434, 0.25]], "relaxed_in": "r²SCAN", "starting_structure": "a calculated one from the Alexandria database"}, "ground_state": {"method": "r²SCAN", "program": "our DFT code", "energy_above_hull_meV_per_atom": 74, "magnetic_order": "none"}, "notes_on_the_results": {"notes": ["Part of Ta 5d lies far down, among the s bands, which pull its lower mark down to −8.8 eV, so that isn't given as a value.", "Within 1.5 eV of the Fermi level the density of states, per eV and atom and averaged over about 0.1 eV, is highest (0.58) at +1.40 eV. Within 1.5 eV of the Fermi level it is lowest (0.20) at −1.45 eV."]}, "run_times": {"this_property": ["Our DFT code, r²SCAN single point with density of states (10 atoms, 605 k-points, 3,528-point k-mesh for the density of states): 36 s on 16 vCPUs (AMD EPYC)."]}}